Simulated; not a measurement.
{"formula": "HgCdO2", "space_group": "R-3m", "property": "self-trapping of a carrier as a small polaron", "of": {"carrier": "hole"}, "method": {"name": "r²SCAN supercell at one k-point, searched from several distortions in PBEsol, with the carrier's self-interaction avoided by taking its energy from an orbital of the distorted, neutral cell and its forces from a run with a twentieth of it", "program": "VASP 6.6.1, with our DFT code for the permittivities", "known_error": "In 34 cases in oxides and halides, of which only three were free holes, it agreed with measurement on whether a carrier traps itself."}, "notes": ["A starting distortion around a single atom was calculated for O, and for no other element.", "The values leave out spin–orbit coupling.", "The remaining notes are on the crystal's structure and ground state.", "The gap of an oxide of Zn, Cd, In or tetravalent Sn in r²SCAN is often half the real one."], "values": {"trapping_energy_eV": 0.0}, "structure": {"cell": {"a": 3.49, "c": 18.682}, "sites": [["Hg", "3a", 0, 0, 0], ["Cd", "3b", 0, 0, 0.5], ["O", "6c", 0, 0, 0.1057]], "relaxed_in": "r²SCAN", "starting_structure": "a calculated one from the Materials Project"}, "ground_state": {"method": "r²SCAN", "program": "our DFT code", "energy_above_hull_meV_per_atom": 0, "magnetic_order": "none"}, "notes_on_the_results": {"notes": ["The supercell has 48 atoms, and its images lie 9.6 Å apart. In that cell, at one mean-value k-point, away from Γ, VASP relaxed two starting distortions with PBEsol, in which none bound the hole, and then the likeliest of them with r²SCAN. In r²SCAN, at that k-point, the undistorted cell's highest filled orbital is 78% on O, 15% on Cd and 7% on Hg, counting only what lies within spheres about the atoms.", "No self-trapped hole was found. From the likeliest starting structure it spread too far to count as localised in both functionals, even when the forces that it exerts on the atoms were artificially increased. So the trapping energy is given as 0. A large polaron, wider than the cell, isn't ruled out."]}, "run_times": {"this_property": ["Our DFT code, r²SCAN DFPT Γ-point phonons, permittivity and Born charges with their ground state (4 atoms, 432 k-points, 1,372-point k-mesh for the density and further k-points of its own for the field's response): 41 s on 16 vCPUs (AMD EPYC).", "pydefect, finite-size charge corrections, 2 runs: 2 to 3 s each on 4 vCPUs (AMD EPYC)."]}}